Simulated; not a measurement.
{"formula": "BaRh2Sn", "space_group": "P6_3/mmc", "property": "electric field gradients and quadrupole couplings", "method": {"name": "r²SCAN", "program": "dft", "known_error": "In our tests on 74 crystals, 83 quadrupole couplings of various elements lay typically 10% from the measured ones, and within 25% four times in five, though small ones can be far off."}, "notes": ["The gradients are for atoms at rest. Vzz is the tensor's principal value of largest size. A coupling is the size of eQVzz/h, for the isotope's tabulated quadrupole moment Q (Stone, IAEA, INDC(NDS)-0833, 2021).", "Spin–orbit coupling is left out, which can move the gradients at and beside Sn. In our tests it moved some heavy elements' by next to nothing, and Bi's in Bi₂Se₃ by over half."], "caution": "Some of these results are doubtful; see the notes after them.", "values": {"sites": {"Ba": {"Vzz_1e21_V_per_m2": -17.5, "asymmetry": 0.0, "Vzz_axis": "along c (towards a neighbouring Rh)", "isotope": "137Ba", "quadrupole_coupling_size_MHz": 99.9, "highest_NQR_line_MHz": 49.9}, "Rh": {"Vzz_1e21_V_per_m2": 5.32, "asymmetry": 0.0}, "Sn": {"Vzz_1e21_V_per_m2": 19.6, "asymmetry": 0.0}}}, "structure": {"cell": {"a": 4.572, "c": 11.192}, "sites": [["Ba", "2c", "1/3", "2/3", 0.25], ["Rh", "4f", "1/3", "2/3", 0.5327], ["Sn", "2a", 0, 0, 0]], "relaxed_in": "r²SCAN", "starting_structure": "a calculated one from the Alexandria database"}, "ground_state": {"method": "r²SCAN", "program": "dft", "energy_above_hull_meV_per_atom": 23, "magnetic_order": "none"}, "notes_on_the_results": {"notes": ["At Rh and Sn, a coarser mesh of k-points may change the gradient by up to a quarter, or by 0.04 × 10²¹ V/m² where it is small."]}, "run_times": {"this_property": ["r²SCAN single point with electric field gradients (8 atoms, 2,592 k-points): 12 s on 16 vCPUs (AMD EPYC).", "r²SCAN single point with electric field gradients (8 atoms, 1,176 k-points): 25 s on 4 vCPUs (AMD EPYC).", "Together these used 4.9 vCPU-minutes."]}}